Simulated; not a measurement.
{"formula": "Sc4Cu2AgZn", "space_group": "R-3m", "property": "relaxed structure and formation energy", "method": {"name": "r²SCAN", "program": "dft", "known_error": "On alloys and other crystals with few anions or none in our tests, it missed measured formation enthalpies by 0.05 eV per atom and volumes by 1.5% on average. Its competing phases and elements may have used any of our builds. Put on one zero, their energies agreed within 0.13 meV per atom in nine of ten, but about one magnetic run in fifty ended in another state."}, "notes": ["A learned potential took the relaxation's first steps, and DFT finished it. No distortion of lower symmetry was looked for, except any that an order of spins or orbitals brings, so the crystal may be unstable against one.", "The hull is built from a list of measured and predicted phases of these elements, in the same method. Most of those were relaxed by a learned potential and then loosely by DFT, which in a few left the potential's cell as it was.", "In our tests the cohesive energies of 22 transition metals missed by 0.4 eV per atom on average, and a compound carries its elements' errors in proportion.", "The states at the Fermi level are averaged over about 0.1 eV.", "A label such as Sc1 counts that element's sites, in the structure's order.", "The formation energy is relative to hcp Sc (ferromagnetic in r²SCAN, unlike the real metal; the moments lower that metal by about 40 meV per Sc atom), fcc Cu, fcc Ag and hcp Zn.", "Our list of phases has no other structure of this formula, so none was compared."], "structure": {"cell": {"a": 4.675, "c": 22.974}, "sites": [["Sc", "6c", 0, 0, 0.1266], ["Sc", "6c", 0, 0, 0.3767], ["Cu", "6c", 0, 0, 0.2484], ["Ag", "3a", 0, 0, 0], ["Zn", "3b", 0, 0, 0.5]], "relaxed_in": "r²SCAN", "before_relaxation": {"source": "a calculated one from the Alexandria database", "space_group": "R-3m", "cell": {"a": 4.713, "c": 23.116}, "sites": [["Sc", "6c", 0, 0, 0.1266], ["Sc", "6c", 0, 0, 0.3768], ["Cu", "6c", 0, 0, 0.2484], ["Ag", "3a", 0, 0, 0], ["Zn", "3b", 0, 0, 0.5]]}}, "values": {"formation_energy_eV_per_atom": -0.287, "energy_above_hull_meV_per_atom": 17, "cohesive_energy_eV_per_atom": 3.82, "band_gap_eV": 0.0, "states_at_fermi_level_per_eV_per_atom": 0.7, "unenhanced_sommerfeld_coefficient_mJ_per_K2_per_mol_of_atoms": 1.64, "density_g_per_cm3": 5.5, "volume_Å3_per_atom": 18.12, "magnetic_order": "none", "dimensions_of_bonding": 3, "is_polar": false, "nearest_neighbours_Å": {"Sc–Cu": 2.8, "Sc–Zn": 2.83, "Sc–Ag": 2.88}, "neighbours": {"Sc1": "4 Cu (1 at 2.80 and 3 at 2.86 Å), 3 Zn at 2.85 Å, 1 Ag at 2.91 Å and 6 Sc (3 at 3.27 and 3 at 3.31 Å)", "Sc2": "1 Zn at 2.83 Å, 4 Cu (3 at 2.86 and 1 at 2.95 Å), 3 Ag at 2.88 Å and 6 Sc (3 at 3.31 and 3 at 3.36 Å)", "Cu": "8 Sc (1 at 2.80, 6 at 2.86 and 1 at 2.95 Å), 3 Zn at 3.29 Å and 3 Ag at 3.33 Å", "Ag": "8 Sc (6 at 2.88 and 2 at 2.91 Å) and 6 Cu at 3.33 Å", "Zn": "8 Sc (2 at 2.83 and 6 at 2.85 Å) and 6 Cu at 3.29 Å"}, "lowest_mixture_of_other_formulas": [{"formula": "ScCu", "space_group": "Pm-3m", "share_of_atoms": 0.5, "formation_energy_eV_per_atom": -0.27, "structure_is_from": "the Materials Project"}, {"formula": "Sc3Ag2Zn", "space_group": "P4/mmm", "share_of_atoms": 0.25, "formation_energy_eV_per_atom": -0.315, "structure_is_from": "Alexandria"}, {"formula": "Sc3AgZn2", "space_group": "P4/mmm", "share_of_atoms": 0.25, "formation_energy_eV_per_atom": -0.363, "structure_is_from": "Alexandria"}], "energy_above_that_mixture_meV_per_atom": 17}, "notes_on_the_results": {"notes": ["No lower state came from starting with parallel or opposed spins."]}, "run_times": {"relaxation_and_ground_state": ["The learned potential PET-MAD, first guess at the structure, which DFT may not use (8 atoms): 14 s on 4 vCPUs (AMD EPYC).", "r²SCAN single point, 16 runs: from 11 s (8 atoms, 256 k-points, spin-polarised, light settings) to 37 s (16 atoms, 128 k-points, spin-polarised, light settings) on 4 vCPUs (Intel Xeon), summing to 6.5 min.", "r²SCAN relaxation (8 atoms, 256 k-points, 4 steps): 18 s on 4 vCPUs (Intel Xeon).", "r²SCAN single point with band energies (8 atoms, 338 k-points, bands at 154 k-points): 27 s on 4 vCPUs (Intel Xeon).", "Together these used 30 vCPU-minutes."]}}